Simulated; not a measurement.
{"formula": "Sc6AuBi2", "space_group": "P-62m", "property": "Mössbauer parameters", "of": {"nucleus": "197Au"}, "method": {"name": "r²SCAN", "program": "dft", "known_error": "Those of linear gold(I) were 11 to 38% too small, and those of square-planar gold(III) up to 1.9 mm/s off, most of all where the measured one is near zero. These runs use the DFT code's usual PAW data, as the ground state did."}, "notes": ["The hyperfine field rests on the calculated magnetic order, leaves out its orbital and dipolar parts, which can be as large, and isn't given as a value. It has hardly been tested at this nucleus, and may be several times off.", "Spin–orbit coupling is left out, which can move the gradients at and beside Au and Bi. In our tests it moved some heavy elements' by next to nothing, and Bi's in Bi₂Se₃ by over half.", "The gradients are those of the magnetic state, whose order, uneven filling of the orbitals or slight distortion can give a site a gradient or an asymmetry that the structure's symmetry forbids.", "The line was fitted to shifts from −1.47 to +2.45 mm/s, so one outside that range may be further off.", "The remaining notes are on the crystal's structure and ground state.", "r²SCAN can give a metal moments that are too large, or that the real one lacks, and can choose the wrong order."], "values": {"sites": {"Au": {"isomer_shift_mm_per_s": null, "quadrupole_splitting_mm_per_s": 0.9, "Vzz_1e21_V_per_m2": 8.5, "asymmetry": 0, "Vzz_axis": "along c", "contact_hyperfine_field_T": null}}}, "structure": {"cell": {"a": 7.815, "c": 4.066}, "sites": [["Sc", "3f", 0.3981, 0, 0], ["Sc", "3g", 0.7588, 0, 0.5], ["Au", "1a", 0, 0, 0], ["Bi", "2d", "1/3", "2/3", 0.5]], "relaxed_in": "r²SCAN", "starting_structure": "a calculated one from the Alexandria database"}, "ground_state": {"method": "r²SCAN", "program": "dft", "energy_above_hull_meV_per_atom": 29, "magnetic_order": "ferromagnetic"}, "notes_on_the_results": {"notes": ["The parameters are for atoms at rest. Velocities are for the γ ray of 77.3 keV. The splitting has the sign of eQVzz, for the ground level's tabulated quadrupole moment Q of +547 mb (Stone, IAEA, INDC(NDS)-0833, 2021).", "At Au the isomer shift comes out as +6.67 mm/s.", "At Au the calculation gives a contact hyperfine field of −35.8 T, counted as positive along the crystal's net spin moment.", "By Löwdin's projections in the DFT code, Au's d orbitals hold 9.48 electrons, and dxy + dx²−y² − (dxz + dyz)/2 − dz² is +0.04, with z along the axis of Vzz. These counts move charge from anions to cations, so they compare only between sites with like neighbours, and to about 0.03 electron. A positive imbalance makes Vzz more positive, but uneven p orbitals, which aren't counted, often outweigh it.", "The isomer shift is against a source in Pt, from the density at the nucleus by a straight line that is fitted to the measured shifts of 12 sites. It misses those by nearly a fifth of their range, so the shift isn't given as a value."]}, "run_times": {"this_property": ["r²SCAN single point with electric field gradients (9 atoms, 2,420 k-points, spin-polarised): 99 s on 16 vCPUs (Intel Xeon).", "r²SCAN single point with electric field gradients on a coarser k-mesh as a check (9 atoms, 1,024 k-points, spin-polarised): 6.1 min on 4 vCPUs (Intel Xeon).", "r²SCAN single point, 2 runs (9 atoms, 576 k-points, spin-polarised): 2.0 to 6.9 min each on 4 vCPUs (AMD EPYC).", "Together these used 86 vCPU-minutes."]}}